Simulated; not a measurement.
{"formula": "AgIn2Ga", "space_group": "P4/mmm", "property": "plasma frequency and Fermi velocity", "method": {"name": "r²SCAN", "program": "The DFT code and BoltzTraP2 26.3.1", "known_error": "In our tests on 28 metals, its plasma frequencies missed the measured ones by 13% in the median and were mostly too high, most of all in the magnets Fe and FeSn, at 1.7 and 2.6 times the measured."}, "notes": ["BoltzTraP2 interpolated the bands from 576 irreducible k-points. The sums over the Fermi surface are at 300 K, without spin–orbit coupling. The plasma frequency is Drude's, unscreened. All electrons are taken to have one mean free path λ, which isn't calculated. Correlations that make electrons heavier are left out."], "structure": {"cell": {"a": 3.154, "c": 8.515}, "sites": [["Ag", "1a", 0, 0, 0], ["In", "2h", 0.5, 0.5, 0.2396], ["Ga", "1b", 0, 0, 0.5]], "relaxed_in": "r²SCAN", "starting_structure": "a calculated one from the Alexandria database"}, "values": {"plasma_frequency_eV": 8.54, "rms_fermi_velocity_1e5_m_per_s": 13.3, "resistivity_times_mean_free_path_1e-16_ohm_m2": 9.61, "lowest_plasma_frequency_eV": 7.09, "highest_plasma_frequency_eV": 9.18, "resistivity_times_mean_free_path_along_best_axis_1e-16_ohm_m2": 8.52, "resistivity_times_mean_free_path_along_worst_axis_1e-16_ohm_m2": 12.9}, "ground_state": {"method": "r²SCAN", "program": "dft", "energy_above_hull_meV_per_atom": 105, "magnetic_order": "none"}, "notes_on_the_results": {"notes": ["The plasma frequency is 9.18 eV in the ab plane and 7.09 along c, with a root mean square of 8.54. On their own k-mesh, these sums have 0.33 states per eV and atom at the Fermi level.", "The resistivity times λ is 8.52 × 10⁻¹⁶ Ω m² in the ab plane and 12.9 along c, with a harmonic mean of 9.61."]}, "run_times": {"this_property": ["r²SCAN single point with band energies, 5 runs (4 atoms, 486 k-points): from 12 s (bands at 98 k-points) to 28 s (bands at 320 k-points) on 4 vCPUs (Intel Xeon), summing to 97 s.", "BoltzTraP2, band interpolation and Boltzmann transport, 3 runs (4 atoms, 4 bands): from 11 s (98 irreducible k-points) to 13 s (576 irreducible k-points) on 4 vCPUs (AMD EPYC), summing to 37 s.", "Together these used 8.9 vCPU-minutes."]}}